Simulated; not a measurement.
{"formula": "GdCdTiSbO7", "space_group": "Imma", "property": "orbital make-up of the electronic states", "method": {"name": "r²SCAN, with Löwdin's projections of the states", "program": "our DFT code", "known_error": "In our tests on 61 crystals, our DFT code and VASP agreed within 0.05 eV on a centre and 1 point on a share nine times in ten, but another choice of orbitals often changes a share by 10 to 60% of itself, and typically moves a centre by 0.1 eV, or by 0.3 for an early metal's d and 0.7 for a metal's p."}, "notes": ["Our DFT code projects the states on free atoms' orbitals, made orthogonal by Löwdin's method, and our own script averages over energy, so counts and shares are approximate.", "A shell's centre is the mean energy of the middle 80% of its filled states, over all its element's atoms, and its marks are the means around their 10% and 90% points. Its count includes its share of the bonds, so a formally empty shell has one too.", "What a shell has below the lowest energy that is counted, as in the 2s bands of N, O and F, is left out, so its count can be short.", "In our tests against measurement (in arXiv:1505.05245 and arXiv:2007.11150), r²SCAN put the d states of Zn and Cd 1.6 to 3.2 eV too high.", "r²SCAN puts Gd's filled 4f states about 3 eV too high, and its empty ones too low.", "Energies are from the valence-band top, and states are counted down to −12 eV, or −17 for Cd 4d and Sb 5s. A shell may have gaps between its marks, so its centre is a mean and needn't be a level. Weight in a distant band can pull a mark far out, and the centre too.", "The shares of the highest filled and the lowest empty state are means over any states that are degenerate with them. Those within 0.3 eV can differ, since a flatter band nearby can outweigh that state.", "The rest of the states lies in shells that aren't named, such as most elements' outer s, or in no orbital, as between the atoms. Most metals' empty p shells aren't projected on, so their neighbours' counts and shares take in part of that weight.", "The d shell of Gd is wide enough to take in part of the neighbours' states, so its weight in the filled states can be too high.", "These states are calculated without spin–orbit coupling, which would split Gd 4f and Sb 5p.", "The remaining notes are on the crystal's structure and ground state.", "In a wide-gap oxide of Ti, V, Nb, Ta, Mo or W, the gap in r²SCAN is typically 0 to 15% below the measured edge of absorption, by our tests.", "r²SCAN can choose the wrong magnetic order, or give one to a crystal that really has none."], "values": {"filled_shells": {"Gd 5d": {"electrons_per_atom": 1.1, "centre_eV": -2.42, "lower_mark_eV": -4.6, "upper_mark_eV": -0.8}, "Gd 4f": {"electrons_per_atom": 7.1, "centre_eV": -2.23, "lower_mark_eV": -2.5, "upper_mark_eV": -1.6}, "Cd 4d": {"electrons_per_atom": 10.0, "centre_eV": -6.04, "lower_mark_eV": -6.4, "upper_mark_eV": -4.6}, "Ti 3d": {"electrons_per_atom": 1.9, "centre_eV": -3.1, "lower_mark_eV": -4.9, "upper_mark_eV": -1.3}, "Sb 5s": {"electrons_per_atom": 0.6, "centre_eV": -7.85, "lower_mark_eV": -8.5, "upper_mark_eV": -5.5}, "Sb 5p": {"electrons_per_atom": 1.0, "centre_eV": -4.52, "lower_mark_eV": -6.1, "upper_mark_eV": -2.3}, "O 2p": {"electrons_per_atom": 5.0, "centre_eV": -2.1, "lower_mark_eV": -4.9, "upper_mark_eV": -0.4}}, "shares_within_0.3_eV_of_the_valence_band_top_percent": {"O 2p": 87, "Cd 4d": 4, "Gd 4f": 4, "Gd 5d": 1, "Ti 3d": 1, "the rest": 3}, "shares_within_0.3_eV_of_the_conduction_band_bottom_percent": {"Ti 3d": 75, "O 2p": 13, "Sb 5s": 6, "Sb 5p": 1, "Gd 5d": 1, "Gd 4f": 1, "the rest": 5}, "shares_of_the_highest_filled_state_percent": {"O 2p": 84, "Cd 4d": 10, "Gd 4f": 2, "Gd 5d": 1, "the rest": 3}, "shares_of_the_lowest_empty_state_percent": {"Ti 3d": 69, "O 2p": 14, "Sb 5s": 10, "Gd 5d": 1, "the rest": 6}}, "structure": {"cell": {"a": 7.156, "b": 7.381, "c": 10.197}, "sites": [["Gd", "4a", 0, 0, 0], ["Cd", "4c", 0.25, 0.25, 0.25], ["Ti", "4d", 0.25, 0.25, 0.75], ["Sb", "4b", 0, 0, 0.5], ["O", "4e", 0, 0.25, 0.1266], ["O", "4e", 0, 0.25, 0.4222], ["O", "4e", 0, 0.25, 0.8234], ["O", "16j", 0.203, 0.0567, 0.6223]], "relaxed_in": "r²SCAN", "starting_structure": "a calculated one from the Materials Project"}, "ground_state": {"method": "r²SCAN", "program": "our DFT code", "energy_above_hull_meV_per_atom": 0, "magnetic_order": "antiferromagnetic"}, "run_times": {"this_property": ["Our DFT code, r²SCAN single point with density of states (22 atoms, 5×5×5 k-mesh, 10×10×10 k-mesh for the density of states, spin-polarised): 2.8 min on 16 vCPUs (Intel Xeon)."]}}